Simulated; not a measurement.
{"formula": "Zr3TiCo8", "space_group": "R3m", "property": "magnetic ground state among collinear orders", "method": {"name": "r²SCAN", "program": "dft", "known_error": "On metals of V to Ni other than oxides and halides in our tests, it told rightly whether a magnet has a net moment or is an antiferromagnet in 82 of 96, made strong magnets' net moments 14% too large on average, and gave moments to 13 of 22 that have no magnetic order. Its competing phases and elements may have used any of our builds. Put on one zero, their energies agreed within 0.13 meV per atom in nine of ten, but about one magnetic run in fifty ended in another state."}, "notes": ["The moments are spins alone, and a site's is that within a sphere whose radius is about 0.4 of its atom's shortest bond.", "A label such as Zr1 counts that element's sites, in the structure's order.", "The polarisation is averaged over about 0.1 eV.", "Moments that are too large can reverse the polarisation's sign, as they do in iron.", "r²SCAN puts the magnetic metals Cr, Fe and Co too low in energy beside many of their compounds, so one that has been made can seem unstable, most of all where that element is among its competing phases.", "In our tests r²SCAN made most magnetic metals' net moments too large, a few by over half. A weak moment can be several times too large, and even a large one may not be real."], "caution": "Some of these results are doubtful; see the notes after them.", "values": {"magnetic_order": "ferrimagnetic", "kind_of_order_is_decided_in_this_method": true, "net_moment_μB_per_formula_unit": 8.1, "magnetisation_T": 0.58, "site_moments_μB": {"Zr1": -0.33, "Zr2": -0.33, "Zr3": -0.33, "Ti": -0.75, "Co1": 1.5, "Co2": 1.38, "Co3": 1.42, "Co4": 1.44}, "spin_polarisation_at_fermi_level_percent": 12, "list_of_orders": [{"order": "the ground state's order (spins opposed in none of the Co1–Co4 pairs at 2.42 Å, none of the Co1–Co3 pairs at 2.42 Å, none of the Co2–Co3 pairs at 2.45 Å, none of the Co2–Co4 pairs at 2.45 Å and all of the Co3–Ti pairs at 2.80 Å)", "energy_meV_per_magnetic_atom": 0}, {"order": "spins opposed in none of the Co1–Co4 pairs at 2.42 Å, none of the Co1–Co3 pairs at 2.42 Å, all of the Co2–Co3 pairs at 2.45 Å, none of the Co2–Co4 pairs at 2.45 Å and all of the Co3–Ti pairs at 2.80 Å", "energy_meV_per_magnetic_atom": 26}, {"order": "spins opposed in none of the Co1–Co4 pairs at 2.42 Å, none of the Co1–Co3 pairs at 2.42 Å, none of the Co2–Co3 pairs at 2.45 Å, all of the Co2–Co4 pairs at 2.45 Å and all of the Co3–Ti pairs at 2.80 Å", "energy_meV_per_magnetic_atom": 29}, {"order": "spins opposed in all of the Co1–Co4 pairs at 2.42 Å, none of the Co1–Co3 pairs at 2.42 Å, none of the Co2–Co3 pairs at 2.45 Å and none of the Co2–Co4 pairs at 2.45 Å (0.1 μB on Ti)", "energy_meV_per_magnetic_atom": 32}]}, "structure": {"cell": {"a": 4.869, "c": 23.87}, "sites": [["Zr", "3a", 0, 0, 0], ["Zr", "3a", 0, 0, 0.1266], ["Zr", "3a", 0, 0, 0.506], ["Ti", "3a", 0, 0, 0.6292], ["Co", "3a", 0, 0, 0.3148], ["Co", "3a", 0, 0, 0.8148], ["Co", "9b", 0.1673, 0.8327, 0.3974], ["Co", "9b", 0.1661, 0.8339, 0.8991]], "relaxed_in": "r²SCAN", "starting_structure": "a calculated one from the Alexandria database"}, "ground_state": {"method": "r²SCAN", "program": "dft", "energy_above_hull_meV_per_atom": 49}, "notes_on_the_results": {"notes": ["By their coarse meshes of k-points, the list's energies can be several meV off.", "This is the lowest state found from 73 collinear starts. The list's distances and energies, per Co, are from rougher runs with fewer k-points, on the structure relaxed from parallel spins. Some spins of a parallel start turned over by themselves, so there is no relaxed parallel state to compare with. The list leaves out further states, from +37 up."]}}